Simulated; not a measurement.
{"formula": "LiTlZrBr6", "space_group": "P-31c", "property": "orbital make-up of the electronic states", "method": {"name": "r²SCAN+rVV10, with Löwdin's projections of the states", "program": "our DFT code", "known_error": "In our tests on 61 crystals, our DFT code and VASP agreed within 0.05 eV on a centre and 1 point on a share nine times in ten, but another choice of orbitals often changes a share by 10 to 60% of itself, and typically moves a centre by 0.1 eV, or by 0.3 for an early metal's d and 0.7 for a metal's p."}, "notes": ["Our DFT code projects the states on free atoms' orbitals, made orthogonal by Löwdin's method, and our own script averages over energy, so counts and shares are approximate.", "A shell's centre is the mean energy of the middle 80% of its filled states, over all its element's atoms, and its marks are the means around their 10% and 90% points. Its count includes its share of the bonds, so a formally empty shell has one too.", "Energies are from the valence-band top, and states are counted down to −17 eV. A shell may have gaps between its marks, so its centre is a mean and needn't be a level. Weight in a distant band can pull a mark far out, and the centre too.", "The shares of the highest filled and the lowest empty state are means over any states that are degenerate with them. Those within 0.3 eV can differ, since a flatter band nearby can outweigh that state.", "The rest of the states lies in shells that aren't named, such as most elements' outer s, or in no orbital, as between the atoms. Most metals' empty p shells aren't projected on, so their neighbours' counts and shares take in part of that weight.", "These states are calculated without spin–orbit coupling, which would split Br 4p and Tl 6p.", "The remaining notes are on the crystal's structure and ground state.", "The gap of a halide in r²SCAN+rVV10 is typically 25 to 35% too narrow, by our tests."], "structure": {"cell": {"a": 6.957, "c": 13.778}, "sites": [["Li", "2c", "1/3", "2/3", 0.25], ["Tl", "2b", 0, 0, 0], ["Zr", "2d", "2/3", "1/3", 0.25], ["Br", "12i", 0.0083, 0.3797, 0.6385]], "relaxed_in": "r²SCAN+rVV10", "starting_structure": "a calculated one from the Alexandria database"}, "values": {"filled_shells": {"Tl 6s": {"electrons_per_atom": 2.0, "centre_eV": -3.45, "lower_mark_eV": -4.8, "upper_mark_eV": -0.4}, "Tl 6p": {"electrons_per_atom": 0.8, "centre_eV": null, "lower_mark_eV": null, "upper_mark_eV": -1.3}, "Zr 4d": {"electrons_per_atom": 2.5, "centre_eV": null, "lower_mark_eV": null, "upper_mark_eV": -1.8}, "Br 4p": {"electrons_per_atom": 5.4, "centre_eV": -2.03, "lower_mark_eV": -3.4, "upper_mark_eV": -0.9}}, "shares_within_0.3_eV_of_the_valence_band_top_percent": {"Br 4p": 71, "Tl 6s": 25, "Zr 4d": 2, "the rest": 2}, "shares_within_0.3_eV_of_the_conduction_band_bottom_percent": {"Zr 4d": 78, "Br 4p": 14, "Tl 6p": 5, "the rest": 4}, "shares_of_the_highest_filled_state_percent": {"Br 4p": 71, "Tl 6s": 28, "the rest": 1}, "shares_of_the_lowest_empty_state_percent": {"Zr 4d": 78, "Tl 6p": 11, "Br 4p": 8, "the rest": 3}}, "ground_state": {"method": "r²SCAN+rVV10", "program": "our DFT code", "energy_above_hull_meV_per_atom": 41, "magnetic_order": "none"}, "notes_on_the_results": {"notes": ["Part of Tl 6p lies far down, among the s bands, which pull its lower mark down to −14.3 eV, and can pull its centre too, which comes out at −4.81 eV, so neither is given as a value.", "Part of Zr 4d lies far down, among the s bands, which pull its lower mark down to −10.1 eV, and can pull its centre too, which comes out at −3.19 eV, so neither is given as a value."]}, "run_times": {"this_property": ["Our DFT code, r²SCAN+rVV10 single point with density of states (18 atoms, 48 k-points, 324-point k-mesh for the density of states): 13 s on 16 vCPUs (AMD EPYC)."]}}